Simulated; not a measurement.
{"formula": "Ca4MgNi3Si8O24", "space_group": "C2", "property": "piezoelectric response", "method": {"name": "r²SCAN+U (U = 2.4 eV on Ni), from the Berry phases and stresses of strained cells, the Born charges and the vibrations at Γ, at 0 K, with those charges from Berry phases, and with the electronic permittivity in HSE06, in its magnetic order", "program": "dft", "known_error": "In our tests of r²SCAN on three crystals like wurtzite, d₃₃ was 2 to 20% from the measured one, and a soft crystal's coefficients, or those whose electrons' and atoms' parts largely cancel, can be much further off; none of those tests was on a magnet."}, "notes": ["Perturbation theory here doesn't take r²SCAN with spin, so the electronic permittivity, on which k² and g rest in part, is HSE06's. In our tests HSE06's electronic permittivity was 5% below the measured one in MnO, and 7 to 25% below PBEsol+U's in four oxides.", "But for a few atoms, the crystal's cell is nearly 2 copies of a smaller one. The smaller cell's bands and phonon branches are folded into this one's zone, so a gap may be direct, or a state or mode lie at Γ, only by that folding.", "The coefficients are the independent ones of one domain, in Voigt's notation, with x along a and y in the plane of a and b. e is for a held strain, and d for a free crystal. Both change sign in the inverted crystal.", "The remaining notes are on the crystal's structure and ground state.", "In our tests on oxides of divalent Mn or Ni, the gap in r²SCAN with a U was mostly too narrow, by up to 1.8 eV.", "r²SCAN+U can choose the wrong magnetic order, or give one to a crystal that really has none."], "caution": "Some of these results are doubtful; see the notes after them.", "values": {"largest_longitudinal_e_C_per_m2": 0.04, "largest_longitudinal_d_pC_per_N": 0.3, "largest_shear_d_pC_per_N": 0.7, "size_of_hydrostatic_d_pC_per_N": 0.1, "largest_longitudinal_g_mV_m_per_N": 4.2, "largest_thickness_coupling_k2_percent": 0.0, "largest_shear_thickness_coupling_k2_percent": 0.0, "largest_clamped_film_e31f_C_per_m2": 0.06, "largest_harvesting_figure_GPa": 0.05, "e_C_per_m2": {"e14": -0.05, "e16": -0.01, "e21": 0.01, "e22": -0.04, "e23": 0.0, "e25": -0.01, "e34": 0.02, "e36": 0.0}, "d_pC_per_N": {"d14": -0.6, "d16": -0.1, "d21": 0.1, "d22": -0.3, "d23": 0.1, "d25": -0.1, "d34": 0.2, "d36": 0.0}, "elastic_constants_GPa": {"C11": 221, "C12": 85.6, "C13": 68.6, "C22": 187, "C23": 70.1, "C33": 284, "C44": 76.6, "C55": 55.9, "C66": 75.2, "C15": 20.9, "C25": 12.8, "C35": 23.7, "C46": 2.1}}, "structure": {"cell": {"a": 9.764, "b": 8.893, "c": 10.487, "beta": 105.93}, "sites": [["Ca", "2a", 0, 0.0013, 0], ["Ca", "2b", 0, 0.0004, 0.5], ["Ca", "4c", 0.001, 0.4039, 0.7484], ["Mg", "2a", 0, 0.6121, 0], ["Ni", "2b", 0, 0.6123, 0.5], ["Ni", "4c", 0.0001, 0.7937, 0.7501], ["Si", "4c", 0.2133, 0.1093, 0.7604], ["Si", "4c", 0.2129, 0.11, 0.2606], ["Si", "4c", 0.2131, 0.2958, 0.5109], ["Si", "4c", 0.2128, 0.2965, 0.0103], ["O", "4c", 0.1161, 0.616, 0.6965], ["O", "4c", 0.1159, 0.7897, 0.4464], ["O", "4c", 0.1163, 0.7901, 0.9469], ["O", "4c", 0.1159, 0.6149, 0.1962], ["O", "4c", 0.138, 0.4536, 0.9648], ["O", "4c", 0.1397, 0.4539, 0.4654], ["O", "4c", 0.1397, 0.9518, 0.215], ["O", "4c", 0.1394, 0.9516, 0.7145], ["O", "4c", 0.1487, 0.1846, 0.3779], ["O", "4c", 0.1489, 0.1843, 0.8776], ["O", "4c", 0.1489, 0.2211, 0.1277], ["O", "4c", 0.1487, 0.2211, 0.6279]], "relaxed_in": "r²SCAN+U (U = 2.4 eV on Ni)", "starting_structure": "a calculated one from the Materials Project"}, "ground_state": {"method": "r²SCAN+U", "program": "dft", "energy_above_hull_meV_per_atom": 0, "magnetic_order": "antiferromagnetic"}, "notes_on_the_results": {"notes": ["The longitudinal e is largest in size along b, at −0.04 C/m². Of that, +0.01 comes from the electrons with the atoms held, and −0.05 from the atoms' shifts.", "A plate's most nearly longitudinal thickness vibration has a coupling k² of under 0.1%, however the plate is cut. A shear thickness vibration's k² is under 0.1% in any cut.", "In a film that its substrate holds in the plane, the transverse coefficient e₃₁,f, which is the charge on its faces for a stretch in the plane, is up to 0.06 C/m² in size, with the film's normal along (x, y, z) = (−0.76, 0.39, 0.52). With that normal, e₃₁,f is −0.06 C/m² for a stretch along (x, y, z) = (−0.12, 0.71, −0.70), against +0.02 for one across that. Of the −0.06, 0.00 comes from the electrons with the atoms held, and −0.06 from the atoms' shifts, to which the vibration at 124 cm⁻¹ (34% O, 30% Ca and 25% Ni, by kinetic energy) gives −0.05. The harvesting figure e₃₁,f²/ε is under 0.1 GPa.", "In size, the largest longitudinal d is 0.3 pC/N, along b. The largest voltage coefficient g of a plate with electrodes on its faces, which is d over the free crystal's permittivity, both along its normal, is 4.2 mV m/N, along b. The largest shear coefficient of any cut is 0.7 pC/N in size, with the field along (x, y, z) = (−0.96, 0.00, 0.28), and the shear in the plane normal to the field. The hydrostatic coefficient, which is the polarisation that an equal pressure on all sides gives, is 0.1 pC/N in size. For a field along the polar axis, in whichever sense gives the larger result, the least of the three principal strain coefficients is −0.2 pC/N. That is no further from zero than its error of 0.8 pC/N, so its sign isn't settled.", "No total e here reaches 0.1 C/m², and two programs' values can differ by 0.02 C/m², so e and the figures that follow from it are rough.", "For comparison, the crystal was relaxed again and calculated wholly in PBEsol, with a U of 6.2 eV on Ni. Its volume there is 0.1% smaller. Its gap on the k-mesh is then 4.46 eV. That gives a largest longitudinal e of 0.04 C/m² and d of 0.3 pC/N. That relaxation, and any run in PBEsol with phonons or Berry phases, count in this record's times, but not in its values."]}, "run_times": {"this_property": ["r²SCAN+U finite-difference Γ-point phonons with their ground state (80 atoms, 18 k-points, spin-polarised): 94 min on 16 vCPUs (AMD EPYC).", "r²SCAN+U single point with Berry-phase polarisation (80 atoms, 3×3×3 k-mesh, spin-polarised): 89 s on 4 vCPUs (Intel Xeon 6975P-C).", "r²SCAN+U single point with Berry-phase polarisation, 99 runs (80 atoms, 3×3×3 k-mesh, spin-polarised): 49 s to 5.2 min each on 16 vCPUs, summing to 2.6 h.", "r²SCAN+U single point with Berry-phase polarisation, 30 runs (80 atoms, 3×3×3 k-mesh, spin-polarised): 5 to 7 s each on one H100 GPU, summing to 3.2 min.", "HSE06 single point (80 atoms, 4 k-points, spin-polarised): 73 s on 16 vCPUs (AMD EPYC).", "HSE06 DFPT permittivity and Born charges with their ground state (80 atoms, 4 k-points, further k-points of its own for the field's response, spin-polarised): 10 min on 32 vCPUs (AMD EPYC).", "PBEsol+U single point (80 atoms, 18 k-points, spin-polarised): 23 s on 16 vCPUs (AMD EPYC).", "PBEsol+U single point (80 atoms, 54 k-points, spin-polarised): 3.6 min on 4 vCPUs (AMD EPYC 9R45).", "PBEsol+U relaxation (80 atoms, 18 k-points, spin-polarised, 5 steps): 70 s on 16 vCPUs (AMD EPYC).", "PBEsol+U single point with band energies, 2 runs (80 atoms, 54 k-points, spin-polarised): 2.8 min (bands at 37 k-points) and 3.1 min (bands at 50 k-points) on 16 vCPUs (AMD EPYC).", "PBEsol+U DFPT Γ-point phonons, permittivity and Born charges with their ground state (80 atoms, 18 k-points, further k-points of its own for the field's response, spin-polarised): 40 s on one H100 GPU.", "PBEsol+U single point with Berry-phase polarisation, 9 runs (80 atoms, 3×3×3 k-mesh, spin-polarised): 1.7 to 9.4 min each on 4 vCPUs (Intel Xeon), summing to 42 min.", "Together these used 78 vCPU-hours and 3.8 min of an H100."]}}